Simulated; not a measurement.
{"formula": "Mg3Rh4Ga", "space_group": "R-3m", "property": "relaxed structure and formation energy", "method": {"name": "r²SCAN", "program": "dft", "known_error": "On alloys and other crystals with few anions or none in our tests, it missed measured formation enthalpies by 0.05 eV per atom and volumes by 1.5% on average. Its competing phases and elements may have used any of our builds. Put on one zero, their energies agreed within 0.13 meV per atom in nine of ten, but about one magnetic run in fifty ended in another state."}, "notes": ["A learned potential took the relaxation's first steps, and DFT finished it. No distortion of lower symmetry was looked for, except any that an order of spins or orbitals brings, so the crystal may be unstable against one.", "The hull is built from a list of measured and predicted phases of these elements, in the same method. Most of those were relaxed by a learned potential and then loosely by DFT, which in a few left the potential's cell as it was.", "In our tests the cohesive energies of 22 transition metals missed by 0.4 eV per atom on average, and a compound carries its elements' errors in proportion.", "The states at the Fermi level are averaged over about 0.1 eV.", "A label such as Mg1 counts that element's sites, in the structure's order.", "The formation energy is relative to hcp Mg, fcc Rh and α-Ga."], "structure": {"cell": {"a": 4.326, "c": 21.188}, "sites": [["Mg", "3a", 0, 0, 0], ["Mg", "6c", 0, 0, 0.2515], ["Rh", "6c", 0, 0, 0.1281], ["Rh", "6c", 0, 0, 0.3785], ["Ga", "3b", 0, 0, 0.5]], "relaxed_in": "r²SCAN", "before_relaxation": {"source": "a calculated one from the Alexandria database", "space_group": "R-3m", "cell": {"a": 4.37, "c": 21.383}, "sites": [["Mg", "3a", 0, 0, 0], ["Mg", "6c", 0, 0, 0.2516], ["Rh", "6c", 0, 0, 0.1281], ["Rh", "6c", 0, 0, 0.3784], ["Ga", "3b", 0, 0, 0.5]]}}, "values": {"formation_energy_eV_per_atom": -0.607, "energy_above_hull_meV_per_atom": 0, "cohesive_energy_eV_per_atom": 4.32, "band_gap_eV": 0.0, "states_at_fermi_level_per_eV_per_atom": 0.39, "unenhanced_sommerfeld_coefficient_mJ_per_K2_per_mol_of_atoms": 0.92, "density_g_per_cm3": 8.04, "volume_Å3_per_atom": 14.31, "magnetic_order": "none", "dimensions_of_bonding": 3, "is_polar": false, "nearest_neighbours_Å": {"Rh–Ga": 2.58, "Mg–Rh": 2.61}, "neighbours": {"Mg1": "8 Rh (6 at 2.67 and 2 at 2.72 Å) and 6 Mg at 3.04 Å", "Mg2": "8 Rh at 2.61 to 2.69 Å, 3 Mg at 3.04 Å and 3 Ga at 3.08 Å", "Rh1": "5 Mg (1 at 2.61, 3 at 2.68 and 1 at 2.72 Å), 3 Ga at 2.63 Å and 6 Rh (3 at 2.98 and 3 at 3.06 Å)", "Rh2": "1 Ga at 2.58 Å, 7 Mg (3 at 2.62, 3 at 2.67 and 1 at 2.69 Å) and 6 Rh (3 at 3.06 and 3 at 3.15 Å)", "Ga": "8 Rh (2 at 2.58 and 6 at 2.63 Å) and 6 Mg at 3.08 Å"}, "lowest_mixture_of_other_formulas": [{"formula": "Mg5Rh6Ga", "space_group": "Immm", "share_of_atoms": 0.5, "formation_energy_eV_per_atom": -0.562, "structure_is_from": "Alexandria"}, {"formula": "Mg2Rh3Ga", "space_group": "P-3m1", "share_of_atoms": 0.5, "formation_energy_eV_per_atom": -0.651, "structure_is_by_analogy": true}], "energy_above_that_mixture_meV_per_atom": 0}, "notes_on_the_results": {"notes": ["Another structure of this formula, one from OQMD in space group P4/mmm, lies 1 meV per atom above the crystal, which counts as a tie, and has nearly the same volume.", "No lower state came from starting with parallel spins."]}, "run_times": {"relaxation_and_ground_state": ["The learned potential PET-MAD, first guess at the structure, which DFT may not use (8 atoms): 14 s on 4 vCPUs (AMD EPYC).", "r²SCAN single point, 5 runs (8 atoms): from 6 s (256 k-points, light settings) to 12 s (864 k-points) on 4 vCPUs (AMD EPYC), summing to 51 s.", "r²SCAN relaxation (8 atoms, 392 k-points, 5 steps): 6 s on 16 vCPUs (AMD EPYC).", "r²SCAN single point with band energies (8 atoms, 500 k-points, bands at 213 k-points): 9 s on 16 vCPUs (AMD EPYC).", "Together these used 8.3 vCPU-minutes."]}}